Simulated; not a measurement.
{"compound": "W(C4H6F3O)4O", "formula": "C16H24F12O5W", "g_per_mol": 708.2, "ligands_with_charges_guessed_from_their_bond_lengths": {"C4H6F3O": "CC(C)([O-])C(F)(F)F, bound by 1 O", "O": "[O-2], bound by 1 O"}, "crystal": "The start is a measured structure (at 100 K, Bonsu et al., 2014, doi:10.1039/c4dt00407h; COD 7030472). As it's used here, it's in C2/c and is made of molecules, with 2 C16H24F12O5W in a primitive cell.", "method": "Plane-wave PAW DFT in VASP 6.6.1, at 520 eV, without spin–orbit coupling. rev-vdW-DF2 relaxed the crystal, with its cell and in its starting symmetry unless a mode at Γ proved clearly unstable, and the free molecule. r²SCAN-D4, r²SCAN+rVV10 and, in all but the dearest crystals, PBE0-D4 are single points on those structures. The compound is taken to stay this crystal and to evaporate whole: melting, other crystal forms, the loss of a ligand and decomposition weren't calculated, so a value doesn't show that it can be sublimed. Each molecule is in a cube that keeps it over 9 Å from its images, with a dipole correction. The crystal's k-mesh is 3×2×1 for its energies, in a primitive cell of 5.9×10.5×19.6 Å, and repeats over at least 10.5 Å for its relaxation. PBE0's exact exchange is cut off at 7 Å in both phases. No larger or smaller molecule was tried in the vapour. Every method shares rev-vdW-DF2's harmonic vibrations. The crystal has no thermal expansion or disorder, which overstates the entropy of sublimation and the pressure. The gas is ideal, with one conformer and any mirror image. Above its melting point the real pressure is the liquid's, which is lower. The vibrations come from finite differences, of 0.007 Å in the gas and 0.015 Å in the crystal, in a cell of 348 atoms at one k-point, with Phonopy and no dipole–dipole correction. Imaginary modes count as real, and none as under 8 cm⁻¹. By our own approximation, each group that can turn has a weak further spring, so that its entropy tends to a free rotor's and doesn't grow without limit.", "known_errors": ["In a check against measurements, rev-vdW-DF2 met our marks for enthalpies and temperatures, but missed our mark for changes between like compounds. They're mostly halides, carbonyls, cyclopentadienyls and β-diketonates, with no amide or alkoxide. Some vibrations, single points and gases' shapes were redone after its first scores.", "On 69 measured crystals the enthalpy's mean error was 13% in rev-vdW-DF2, 13% in r²SCAN-D4, 19% in r²SCAN+rVV10 and 11% in PBE0-D4, with biases of +8%, +3%, +17% and +3%. Part of that is the measurements', as two of one compound differ by 13% on average, in the 39 that have several. In rev-vdW-DF2 the change between 92 like pairs was off by 14 kJ/mol (81% of its mean size), with the right sign in 40 of the 53 changes of 10 kJ/mol or more.", "On 29, the kelvins at which a measured pressure is reached were off by 8%, 12%, 8% and 12%, in that order of methods, and the pressures by a mean 1.0, 1.6, 1.0 and 1.7 powers of ten. For the 16 metal-organics, hypothetical packings included, log10 of the calculated pressure over the measured one averaged +1.2, +1.9, +0.1 and +2.4, and 9 M(acac)3's entropies of sublimation were 12 to 20% too high, which r²SCAN+rVV10's high enthalpies offset.", "Hypothetical packings were off by 24% in 25 enthalpies and 15% in 6 temperatures, in rev-vdW-DF2. The worst temperature, ZrBr4's, was off by -44%.", "A second DFT program, our DFT code, repeated 44 early crystals' static energies on the same structures. It differed by a mean 1.5% in r²SCAN+rVV10, but was always lower in rev-vdW-DF2: by 4 to 7% for compounds with carbon, and by up to 18% for halides.", "In small crystals, 680 eV (six tested) or finer grids (five) moved the static energies by 0.6% at most. Another 3 Å on the least vacuum and the mesh's least repeat (eleven) moved them by up to 0.3%, or 2% in SbI3. A larger cell for the vibrations moved six crystals' entropies by up to 1.6%, and their lowest optical modes by up to 7%, but in 39 whose first cell had forces of over 0.04 eV/Å it moved the entropy by up to 6%, and in 17 of those a low mode by 10 to 58%. ", "For a random 30 early molecules of over 35 atoms, a longer search of the gas's shapes, from another seed, gained at most 0.6 kJ/mol (0.3% of the static energy). "], "spin": {"net_unpaired_electrons": "0", "about": "No other spin of the crystal's own molecule was calculated."}, "sublimation": [{"change": "W(C4H6F3O)4O, crystal → W(C4H6F3O)4O, gas", "static_energy_kJ_per_mol": {"rev-vdW-DF2": 127.2, "r²SCAN-D4": 115.4, "r²SCAN+rVV10": 143.5, "PBE0-D4": 104.4, "range": "39.1 kJ/mol, 32% of their mean size"}, "enthalpy_at_298_K_kJ_per_mol": {"rev-vdW-DF2": 123.0, "r²SCAN-D4": 111.2, "r²SCAN+rVV10": 139.3, "PBE0-D4": 100.2, "range": "39.1 kJ/mol, 33% of their mean size"}, "entropy_at_298_K_and_1_bar_J_per_mol_K": 236, "zero_point_change_kJ_per_mol": -2.4}], "vapour_pressure_over_the_crystal": {"°C": [25, 100, 150, 200], "log10_Pa": {"r²SCAN-D4": [1.8, 3.6, 5.0], "r²SCAN+rVV10": [-7.1, -2.2, 1.9], "PBE0-D4": [-0.2, 3.3, 4.9, 6.2]}, "K_at_which_it_is_133_Pa_(1_Torr)": {"rev-vdW-DF2": 423, "r²SCAN-D4": 382, "r²SCAN+rVV10": 481, "PBE0-D4": 344, "range": "137 K, 34% of their mean size"}}, "parts_of_the_first_static_energy_kJ_per_mol": {"parting_the_rigid_molecules_in_rev-vdW-DF2": 133.6, "their_relaxing_in_the_gas_in_rev-vdW-DF2": -6.4, "the_D4_term_of_r²SCAN-D4": 73.5, "the_D4_term_of_PBE0-D4": 112.2}, "in_rev-vdW-DF2": {"mean_bonds_Å": {"measured": {"W–O": 1.848}, "relaxed_crystal": {"W–O": 1.873}, "gas": {"W–O": 1.878}}, "crystal": {"density_g_per_cm3": 2.043, "short_contacts_between_molecules_Å": {"F···F": 2.71, "O···H": 2.56, "F···C": 3.11, "W···O": 4.21}, "lowest_optical_modes_at_Γ_cm-1": "3i 14 16 21 25 31 34 35 36 39 42 42", "space_group": "C2/c", "hall_symbol": "-C 2yc", "cell_Å_and_degrees": [20.174, 5.944, 20.674, 90.0, 111.746, 90.0], "fractional_sites": "W 0.0000 0.2588 0.7500; F 0.9708 0.3117 0.9558; F 0.9734 0.9717 0.9154; F 0.8785 0.0874 0.9339; F 0.6909 0.1850 0.8387; F 0.7344 0.8457 0.8688; F 0.7411 0.0959 0.9492; O 0.0000 0.9675 0.7500; O 0.9578 0.3090 0.8182; O 0.0875 0.3594 0.8175; C 0.8528 0.4520 0.8333; C 0.8550 0.0567 0.7871; C 0.1378 0.2448 0.9387; C 0.0871 0.6373 0.9034; C 0.9304 0.1540 0.9102; C 0.6980 0.0162 0.8858; C 0.8979 0.2438 0.8351; C 0.1256 0.4376 0.8868; H 0.8851 0.5822 0.8689; H 0.8073 0.4082 0.8479; H 0.8324 0.5194 0.7800; H 0.8306 0.1226 0.7338; H 0.8124 0.9974 0.8041; H 0.8897 0.9142 0.7869; H 0.1668 0.1057 0.9259; H 0.0860 0.1832 0.9371; H 0.1686 0.3034 0.9919; H 0.0759 0.7669 0.8628; H 0.1197 0.7098 0.9542; H 0.0365 0.5794 0.9058"}, "gas": {"W(C4H6F3O)4O": {"search": "The learned potential OrbMol-v2 relaxed 40 shaken starts, with any groups turned, and no other isomer tried. DFT relaxed the shape that it has in the crystal's start, and the potential's lowest. They ended within 0.3 kJ/mol.", "ligand_atoms_at_bonding_distance": "W has 5 O", "dipole_D": 0.71, "symmetry_within_0.3_Å": {"symmetry_number": 2, "is_chiral": true}, "lowest_modes_cm-1": "8 28 31 43 44 51 55 59 63 66 71 75", "structure_Å": "W -0.227 -0.042 0.019; F 1.373 -4.022 1.724; F -0.815 -3.967 1.592; F 0.164 -4.115 3.552; F -0.437 4.196 -1.800; F -1.870 3.799 -3.413; F -2.413 3.369 -1.329; F 2.022 -1.220 -3.768; F -0.104 -1.625 -4.114; F 1.337 -3.281 -4.083; F 2.019 1.968 3.438; F -0.030 1.600 4.125; F 0.703 3.659 3.916; O -1.916 -0.355 0.156; O 0.422 -1.491 1.109; O -0.316 1.510 -1.118; O 0.511 -0.965 -1.479; O 0.359 1.126 1.408; C 1.500 -1.562 3.255; C -1.039 -1.526 3.076; C 0.316 1.899 -3.403; C -1.982 0.966 -2.830; C -0.374 -3.220 -1.731; C 2.108 -2.778 -1.343; C -1.220 2.925 1.861; C 1.163 3.384 1.077; C 0.251 -3.525 2.324; C -1.388 3.315 -2.231; C 1.016 -2.096 -3.487; C 0.736 2.421 3.344; C 0.275 -1.986 2.446; C -0.837 1.882 -2.400; C 0.805 -2.282 -1.968; C 0.237 2.475 1.883; H 2.420 -1.942 2.790; H 1.433 -1.942 4.285; H 1.543 -0.468 3.285; H -1.014 -0.437 3.204; H -1.168 -1.988 4.065; H -1.894 -1.793 2.441; H 1.101 2.594 -3.077; H -0.042 2.199 -4.398; H 0.741 0.891 -3.471; H -1.592 -0.046 -2.992; H -2.420 1.323 -3.772; H -2.766 0.930 -2.061; H -1.293 -2.807 -2.169; H -0.521 -3.350 -0.653; H -0.178 -4.205 -2.179; H 2.926 -2.077 -1.557; H 2.369 -3.768 -1.743; H 1.974 -2.858 -0.260; H -1.571 2.963 0.823; H -1.320 3.927 2.301; H -1.851 2.224 2.426; H 2.200 3.027 1.139; H 1.114 4.413 1.459; H 0.842 3.380 0.030"}}}, "doubts": ["Some of these results are doubtful; see the notes after them."], "notes_on_the_results": {"doubts": ["Free W(C4H6F3O)4O has 1 mode under 15 cm⁻¹ in size. Unless it's only a group's turning, such a mode swings too far in the harmonic model, and each may overstate the pressure two to four times."]}, "run_times": ["r²SCAN single point on a molecule, to choose its spin, in VASP (58 atoms): 125 s on 16 vCPUs (AMD EPYC).", "rev-vdW-DF2 relaxation of a crystal and its cell in VASP (116 atoms): 923 s on 16 vCPUs (Intel Xeon).", "rev-vdW-DF2 force constants of a crystal by finite differences in VASP, 22 runs (348 atoms): 2,327 to 4,478 s each on 32 vCPUs (AMD EPYC, Intel Xeon).", "phonons and free energies from the force constants, in Phonopy (116 atoms): 3 s on 4 vCPUs (AMD EPYC).", "single points on a crystal, up to r²SCAN+rVV10, in VASP (116 atoms): 853 s on 16 vCPUs (AMD EPYC).", "single points on a crystal, up to PBE0, in VASP (116 atoms): 5,297 s on 32 vCPUs (AMD EPYC).", "rev-vdW-DF2 single point on a molecule in its crystal's shape, in VASP (58 atoms): 218 s on 16 vCPUs (AMD EPYC).", "a search of a molecule's shapes, with the learned potential OrbMol-v2 (58 atoms): 448 s on 8 vCPUs (AMD EPYC).", "rev-vdW-DF2 relaxation of a molecule in VASP, 2 runs (58 atoms): 2,208 to 2,432 s each on 16 vCPUs (AMD EPYC).", "rev-vdW-DF2 force constants of a molecule by finite differences in VASP, 6 runs (58 atoms): 2,350 to 3,485 s each on 16 vCPUs (AMD EPYC, Intel Xeon).", "single points on a molecule, up to r²SCAN+rVV10, in VASP (58 atoms): 1,258 s on 16 vCPUs (AMD EPYC).", "single points on a molecule, up to PBE0, in VASP (58 atoms): 1,820 s on 16 vCPUs (AMD EPYC)."]}